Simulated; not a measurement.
{"conductor": "Ru (hcp)", "grain_boundary": "asymmetric 70° boundary (10 -6 -4 1)/(8 -6 -2 -9)", "guest": "N", "series": ["One N atom in each repeat of the asymmetric 70° boundary (10 -6 -4 1)/(8 -6 -2 -9) of Ru (hcp)"], "method_of_the_energies": "Plane-wave PAW DFT in our DFT code, at 0 K, without vibrations or spin–orbit coupling. The periodic cell has 238 atoms, and two boundaries about 16 Å apart, which an inversion makes alike. r²SCAN relaxed its atoms (to 0.015 eV/Å, on a coarser mesh, and without the program's test for saddles) and its third vector. The energies are single points on a mesh of 20 k-points in the whole zone, in a single layer along the normal, with a Gaussian smearing of 0.15 eV extrapolated to none, and with the search for lower electronic states on. Those in PBEsol and RPBE are on r²SCAN's structures, scaled evenly to each method's own bulk volume. The plane waves fade out smoothly around 540 eV in r²SCAN, 510 eV in PBEsol and 510 eV in RPBE. The segregation energy is the cost of moving the guest to the boundary from the perfect crystal, so a negative one favours the boundary. In the perfect crystal the guest has the lowest of 3 forms that r²SCAN relaxed, in holes that a learned potential proposed or in an atom's place. That cell is fixed, and has 144 sites and 66 k-points. Any of the host's atoms that are gained or lost count at the bulk's energy. The clean boundary has the same cutoffs and k-points.", "method_of_the_resistance": "Landauer transmission at zero bias between two semi-infinite perfect crystals, from plane-wave PAW DFT in our DFT code, in r²SCAN, PBEsol and LAK (the meta-GGA of Lebeda, Aschebrock and Kümmel), all on one structure. The junction's potential comes from a slab of 344 atoms, with about 15 Å or more of each crystal, k-points that span 38 Å or more, a Gaussian smearing of 0.1 eV and no search for lower electronic states. Each crystal's potential comes from a bulk run of its own. The plane waves fade out smoothly around 540 eV in r²SCAN, 510 eV in PBEsol and 570 eV in LAK. The conductance per area, G, is averaged over the electrons' energies at 300 K, with the atoms at rest, and is summed over 52 inequivalent k-points in r²SCAN, on a fixed mesh of 10×10. With G₁ and G₂ the perfect crystals' ballistic conductances, the specific resistance is 1/G − (1/G₁ + 1/G₂)/2, a formula that takes the arriving electrons' directions to be randomised. 1 fΩ m² is 10⁻¹⁵ Ω m². The junction is one boundary of the periodic cell, cut midway to the next on each side, and not relaxed again. The program's second, refined self-consistent run was left out.", "structure_found_by": "The clean boundary is the lowest that r²SCAN relaxed after a search on learned potentials. The learned potential PET-MAD relaxed one N atom in each of 152 of the boundary's holes, which gave 130 unlike sites that lie within 4 Å of its plane and beside a disturbed atom. This series takes that potential's three lowest, and others spread evenly over its ranks. This one was number 118 from the lowest, and r²SCAN relaxed it, with no annealing. The guests repeat with the cell.", "tests": "For three lone O and C atoms at such boundaries in Ru and Cu, finer meshes at the boundary changed the segregation energy by at most 0.025 eV (2.5%). A finer sum over k-points, with 15 Å of each crystal in place of 11, changed the added resistance by at most 3% of itself. Thicker grains weren't tested with a guest. Without one, grains about 1.7 times as thick changed the resistance by 7% in MoSi2, by 4% in Cu and by under 2% in seven other conductors. On 15 ordered grain boundaries in 11 conductors, 25 Å of each crystal in the slab changed the resistance by at most 0.5%. As a second code, SIESTA with TBtrans repeated 21 of our smaller general boundaries and faults in PBEsol, on the same structures and by the same formula. Of those, 9 had guests, and all were drawn at random. Our DFT code's whole resistance differed from SIESTA's by a median 0.9%, and by at most 19%.", "lab_check": "We found no usable measurement of what a known amount of an impurity adds to a boundary's resistance. On elemental metals' clean boundaries this method missed its lab check, as in earlier studies, since real polycrystals resisted up to several times as much. These energies haven't been compared with measurements.", "geometry": {"chosen": "At random, from the boundaries with unlike planes on the two sides that fit a small periodic cell, are turned by over 15° and lie over 10° from a symmetric one. It stands for a general boundary, but isn't a draw from a real film's.", "lower grain": {"plane": "(10 -6 -4 1)", "along_x": "[0 -1 1 -2]"}, "upper grain": {"plane": "(8 -6 -2 -9)", "along_x": "[-2 -5 7 0]"}, "disorientation_deg": 70, "that_smallest_equivalent_rotation's_axis_from_the_boundary's_normal_deg": 36, "largest_strain_of_either_grain_in_the_plane_percent": 0.14, "r²SCAN_lattice_constants_A": [2.704, 2.704, 4.262]}, "guests_per_nm2": 0.99, "segregation_energy_eV": {"r²SCAN": -0.21, "PBEsol": -0.03, "RPBE": -0.19}, "resistance": {"r²SCAN": {"specific_resistance_fOhm_m2": 0.831, "conductance_per_fOhm_m2": 0.6828, "perfect_crystal's_ballistic_conductance_per_fOhm_m2": {"lower grain": 1.48, "upper grain": 1.69}, "percent_of_channels_reflected": {"lower grain": 54.0, "upper grain": 59.5}, "percent_that_must_reflect_for_want_of_a_channel_at_the_same_wavevector_of_this_cell": {"lower grain": 0.0, "upper grain": 12.0}, "change_in_the_resistance_on_every_other_k_point_percent": 0.6}, "PBEsol": {"specific_resistance_fOhm_m2": 0.834, "conductance_per_fOhm_m2": 0.6798, "perfect_crystal's_ballistic_conductance_per_fOhm_m2": {"lower grain": 1.48, "upper grain": 1.68}, "percent_of_channels_reflected": {"lower grain": 53.9, "upper grain": 59.5}, "percent_that_must_reflect_for_want_of_a_channel_at_the_same_wavevector_of_this_cell": {"lower grain": 0.0, "upper grain": 13.0}, "change_in_the_resistance_on_every_other_k_point_percent": 0.3}, "LAK": {"specific_resistance_fOhm_m2": 0.838, "conductance_per_fOhm_m2": 0.68, "perfect_crystal's_ballistic_conductance_per_fOhm_m2": {"lower grain": 1.48, "upper grain": 1.69}, "percent_of_channels_reflected": {"lower grain": 54.2, "upper grain": 59.7}, "percent_that_must_reflect_for_want_of_a_channel_at_the_same_wavevector_of_this_cell": {"lower grain": 0.0, "upper grain": 12.0}, "change_in_the_resistance_on_every_other_k_point_percent": 0.4}}, "its_range_across_methods_as_percent_of_their_mean": 0.8, "resistivity_that_one_such_boundary_across_a_line_every_10_nm_would_add_uOhm_cm": {"r²SCAN": 8.31, "PBEsol": 8.34, "LAK": 8.38}, "the_clean_boundary": {"r²SCAN_energy_J_m2": 2.21, "specific_resistance_fOhm_m2": {"r²SCAN": 0.76, "PBEsol": 0.763, "LAK": 0.765}}, "added_resistance": {"fOhm_m2": {"r²SCAN": 0.071, "PBEsol": 0.072, "LAK": 0.073}, "as_percent_of_the_clean": {"r²SCAN": 9.4, "PBEsol": 9.4, "LAK": 9.5}, "agreement": "Every method has the resistance rise.", "fOhm_m2_on_every_other_k_point": {"r²SCAN": 0.074, "PBEsol": 0.074, "LAK": 0.073}}, "the_boundary": {"about": "In r²SCAN, against the perfect crystal with as many atoms. An atom is disturbed if its dozen or so nearest neighbours lie, as a root mean square, over 0.26 Å from their places on either side. Those counts, the distances and the holes are of the host's atoms alone. A guest's neighbours reach to 1.25 times its shortest bond to another element, allowing for the atoms' sizes.", "guests": [{"height_over_the_boundary's_plane_A": 0.4, "neighbours_A": [["Ru", 1.87], ["Ru", 1.88], ["Ru", 1.89], ["Ru", 1.93]], "Voronoi_volume_A3": 9.9, "Bader_charge_e": -1.0}], "the_guest_in_the_bulk": {"sort": "an added atom", "neighbours_A": [["Ru", 2.01], ["Ru", 2.01], ["Ru", 2.01], ["Ru", 2.01], ["Ru", 2.01], ["Ru", 2.01]], "Voronoi_volume_A3": 8.1, "Bader_charge_e": -1.13}, "farthest_that_a_host_atom_moved_A": 0.44, "with_the_guests": {"repeat's_area_A2": 100.7, "excess_volume_A3_per_A2": 0.39, "disturbed_atoms_per_nm2": 38.7, "thickness_of_their_layer_A": 7.0, "change_in_pairs_within_3.24_A_per_nm2": {"Ru–Ru": -21.8}, "shortest_distances_A": {"Ru–Ru": {"here": 2.38, "in_the_bulk": 2.64}}, "roomiest_hole's_distance_to_its_atoms_A": {"here": 2.16, "in_the_bulk": 1.89}}, "clean": {"repeat's_area_A2": 100.7, "excess_volume_A3_per_A2": 0.29, "disturbed_atoms_per_nm2": 38.7, "thickness_of_their_layer_A": 6.9, "change_in_pairs_within_3.24_A_per_nm2": {"Ru–Ru": -16.9}, "shortest_distances_A": {"Ru–Ru": {"here": 2.39, "in_the_bulk": 2.64}}, "roomiest_hole's_distance_to_its_atoms_A": {"here": 2.11, "in_the_bulk": 1.89}}}, "structure": {"repeat_in_the_plane_A": [[9.7382, 0.0, 0.0], [4.1066, 10.3436, 0.0]], "lower_crystal": {"fills_the_heights_below_A": -0.134, "vectors_A": [[-9.7382, 0.0, 0.0], [-4.1066, -10.3436, 0.0], [-3.7427, -2.0334, 0.2681]], "atoms_A": [["Ru", 5.054, 1.687, -1.586], ["Ru", 3.558, 0.169, -0.022]]}, "atoms_between_A": [["Ru", 3.566, 0.167, -0.03], ["Ru", 10.279, 10.177, 0.03], ["Ru", 3.911, 8.485, 0.295], ["Ru", 6.543, 8.136, 0.318], ["Ru", 9.909, 6.444, 0.539], ["Ru", 2.797, 6.113, 0.565], ["Ru", 6.179, 4.414, 0.785], ["Ru", 8.792, 4.072, 0.797], ["Ru", 2.452, 2.379, 1.011], ["Ru", 5.067, 2.043, 1.085], ["Ru", 1.315, 0.012, 1.326], ["Ru", 8.413, 0.348, 1.333], ["Ru", 8.788, 8.665, 1.61], ["Ru", 11.401, 8.317, 1.675], ["Ru", 5.032, 6.623, 1.879], ["Ru", 7.654, 6.286, 1.921], ["Ru", 11.054, 4.588, 2.087], ["Ru", 3.937, 4.247, 2.142], ["Ru", 9.945, 2.187, 2.379], ["Ru", 7.308, 2.545, 2.422], ["Ru", 3.566, 0.51, 2.65], ["Ru", 6.169, 0.189, 2.715], ["Ru", 3.911, 8.847, 2.926], ["Ru", 6.5, 8.497, 2.981], ["Ru", 9.92, 6.801, 3.241], ["Ru", 2.79, 6.49, 3.267], ["Ru", 8.812, 4.416, 3.442], ["Ru", 6.184, 4.754, 3.488], ["Ru", 2.473, 2.709, 3.71], ["Ru", 5.064, 2.378, 3.757], ["Ru", 1.339, 0.378, 3.928], ["Ru", 8.386, 0.685, 4.008], ["Ru", 8.829, 8.998, 4.247], ["Ru", 11.41, 8.706, 4.408], ["Ru", 7.61, 6.65, 4.547], ["Ru", 5.007, 7.051, 4.634], ["Ru", 11.022, 4.888, 4.737], ["Ru", 3.965, 4.673, 4.757], ["Ru", 9.949, 2.577, 4.909], ["Ru", 7.279, 2.914, 5.103], ["Ru", 3.592, 0.795, 5.37], ["Ru", 6.168, 0.495, 5.481], ["Ru", 12.269, 6.74, 5.924], ["Ru", 8.755, 4.86, 5.988], ["Ru", 9.728, 7.244, 5.99], ["Ru", 7.007, 8.643, 6.092], ["Ru", 6.137, 5.229, 6.27], ["Ru", 4.971, 2.828, 6.304], ["Ru", 1.141, 0.083, 6.313], ["Ru", 2.382, 2.953, 6.37], ["Ru", 12.522, 10.25, 6.588], ["Ru", 4.428, 8.174, 6.81], ["Ru", 9.296, 2.411, 7.225], ["Ru", 3.67, 4.95, 7.224], ["N", 1.337, 1.673, 7.296], ["Ru", 10.77, 4.932, 7.481], ["Ru", 11.29, 8.463, 7.566], ["Ru", 6.937, 1.801, 7.726], ["Ru", 7.749, 6.781, 7.888], ["Ru", 8.863, 9.153, 8.122], ["Ru", 7.941, 4.251, 8.202], ["Ru", 4.266, 1.417, 8.221], ["Ru", 5.174, 6.45, 8.595], ["Ru", 5.473, 3.821, 8.652], ["Ru", 6.239, 8.808, 8.691], ["Ru", 1.754, 1.088, 9.021], ["Ru", 2.785, 3.52, 9.116], ["Ru", 12.174, 6.185, 9.12], ["Ru", 8.795, 0.743, 9.3], ["Ru", 3.602, 8.471, 9.377], ["Ru", 9.542, 5.743, 9.624], ["Ru", 9.934, 3.134, 9.684], ["Ru", 6.161, 0.37, 9.785], ["Ru", 10.692, 8.147, 9.953], ["Ru", 6.919, 5.383, 10.204], ["Ru", 7.305, 2.695, 10.214], ["Ru", 7.695, 10.299, 10.371], ["Ru", 8.065, 7.752, 10.377], ["Ru", 4.307, 5.009, 10.667], ["Ru", 4.681, 2.362, 10.72], ["Ru", 5.061, 9.974, 10.941], ["Ru", 5.444, 7.395, 10.999], ["Ru", 11.445, 4.652, 11.218], ["Ru", 2.09, 2.018, 11.319], ["Ru", 12.184, 9.63, 11.469], ["Ru", 2.829, 7.028, 11.546], ["Ru", 8.826, 4.26, 11.74], ["Ru", 9.196, 1.646, 11.792], ["Ru", 9.546, 9.25, 12.028], ["Ru", 9.935, 6.641, 12.069], ["Ru", 6.195, 3.895, 12.296], ["Ru", 6.56, 1.267, 12.317], ["Ru", 6.944, 8.889, 12.546], ["Ru", 7.327, 6.278, 12.605], ["Ru", 3.585, 3.528, 12.83], ["Ru", 3.954, 0.911, 12.874], ["Ru", 4.313, 8.523, 13.11], ["Ru", 4.699, 5.911, 13.132], ["Ru", 10.682, 3.161, 13.367], ["Ru", 1.327, 0.542, 13.413], ["Ru", 11.429, 8.162, 13.636], ["Ru", 11.812, 5.534, 13.671], ["Ru", 8.063, 2.782, 13.888], ["Ru", 8.444, 0.173, 13.942], ["Ru", 8.816, 7.787, 14.164], ["Ru", 9.189, 5.173, 14.208], ["Ru", 5.448, 2.42, 14.434], ["Ru", 9.933, 10.152, 14.483], ["Ru", 6.19, 7.418, 14.699], ["Ru", 6.568, 4.801, 14.741], ["Ru", 2.827, 2.057, 14.971], ["Ru", 7.309, 9.779, 15.012], ["Ru", 3.57, 7.044, 15.236], ["Ru", 3.946, 4.428, 15.28], ["Ru", 9.94, 1.686, 15.506], ["Ru", 4.687, 9.419, 15.557], ["Ru", 10.687, 6.678, 15.773], ["Ru", 11.063, 4.06, 15.813], ["Ru", 7.322, 1.323, 16.047], ["Ru", 11.804, 9.05, 16.088]], "upper_crystal": {"fills_the_heights_above_A": 16.197, "vectors_A": [[-9.7382, 0.0, 0.0], [-4.1066, -10.3436, 0.0], [0.7426, 4.988, 0.2679]], "atoms_A": [["Ru", 8.063, 6.309, 16.309], ["Ru", 8.441, 3.693, 16.353]]}}, "run_times": ["relaxations of the guest in the boundary's holes, on the learned potential PET-MAD (238 atoms): 733 s on 32 vCPUs (AMD EPYC).", "r²SCAN relaxation of the boundary with its guest, in our DFT code (238 atoms): 644 s on 32 vCPUs (AMD EPYC 9755).", "r²SCAN single points of the grains' perfect crystals, in our DFT code, 2 runs (2 atoms): 10 to 12 s each on one H200.", "r²SCAN relaxation of the clean boundary, in our DFT code (236 atoms): 16 s on one H200.", "relaxations of the guest in the perfect crystal's holes, on the learned potential PET-MAD (145 atoms): 69 s on 32 vCPUs (AMD EPYC).", "r²SCAN relaxation of the guest in the perfect crystal, in our DFT code, 3 runs (144 to 145 atoms): 16 to 20 s each on one H200.", "r²SCAN single point of the perfect supercell, in our DFT code (144 atoms): 56 s on 16 vCPUs (AMD EPYC).", "r²SCAN single point of the guest in the perfect crystal, in our DFT code (145 atoms): 98 s on one H200.", "r²SCAN single point of the perfect supercell, in our DFT code (144 atoms): 72 s on one H200.", "PBEsol relaxation of the bulk, in our DFT code (2 atoms): 8 s on 16 vCPUs (AMD EPYC).", "PBEsol single point of the guest in the perfect crystal, in our DFT code (145 atoms): 56 s on one H200.", "PBEsol single point of the perfect supercell, in our DFT code (144 atoms): 40 s on one H200.", "RPBE relaxation of the bulk, in our DFT code (2 atoms): 9 s on 16 vCPUs (AMD EPYC).", "RPBE single point of the guest in the perfect crystal, in our DFT code (145 atoms): 58 s on one H200.", "RPBE single point of the perfect supercell, in our DFT code (144 atoms): 44 s on one H200.", "r²SCAN single point of the bicrystal with its guests, in our DFT code (238 atoms): 96 s on one H100.", "PBEsol single point of the bicrystal with its guests, in our DFT code (238 atoms): 54 s on one H100.", "PBEsol single points of the grains' perfect crystals, in our DFT code (2 atoms): 13 s on one H200.", "RPBE single point of the bicrystal with its guests, in our DFT code (238 atoms): 58 s on one H100.", "RPBE single points of the grains' perfect crystals, in our DFT code (2 atoms): 9 s on one H200.", "r²SCAN single point of the bicrystal, in our DFT code (236 atoms): 90 s on one H200.", "PBEsol single point of the bicrystal, in our DFT code (236 atoms): 50 s on one H200.", "RPBE single point of the bicrystal, in our DFT code (236 atoms): 46 s on one H200.", "r²SCAN transmission in our DFT code (344 atoms): 351 s on one H100.", "PBEsol transmission in our DFT code (344 atoms): 320 s on one H100.", "LAK transmission in our DFT code (344 atoms): 383 s on one H100.", "r²SCAN transmission in our DFT code (343 atoms): 297 s on one H200.", "PBEsol transmission in our DFT code (343 atoms): 279 s on one H200.", "LAK transmission in our DFT code (343 atoms): 324 s on one H200.", "r²SCAN relaxation of the boundary with its guests taken out again, in our DFT code (236 atoms): 227 s on 32 vCPUs (AMD EPYC)."]}